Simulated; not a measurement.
{"formula": "CaSnB", "space_group": "P-6m2", "property": "electric field gradients and quadrupole couplings", "method": {"name": "r²SCAN", "program": "dft", "known_error": "In our tests on 74 crystals, 83 quadrupole couplings of various elements lay typically 10% from the measured ones, and within 25% four times in five, though small ones can be far off."}, "notes": ["The gradients are for atoms at rest. Vzz is the tensor's principal value of largest size. A coupling is the size of eQVzz/h, for the isotope's tabulated quadrupole moment Q (Stone, IAEA, INDC(NDS)-0833, 2021).", "Spin–orbit coupling is left out, which can move the gradients at and beside Sn. In our tests it moved some heavy elements' by next to nothing, and Bi's in Bi₂Se₃ by over half."], "caution": "Some of these results are doubtful; see the notes after them.", "structure": {"cell": {"a": 3.933, "c": 4.505}, "sites": [["Ca", "1a", 0, 0, 0], ["B", "1d", "1/3", "2/3", 0.5], ["Sn", "1f", "2/3", "1/3", 0.5]], "relaxed_in": "r²SCAN", "starting_structure": "a guess, made by putting other elements into a known structure and scaling its cell"}, "values": {"sites": {"Ca": {"Vzz_1e21_V_per_m2": 1.08, "asymmetry": 0.0, "isotope": "43Ca", "quadrupole_coupling_size_MHz": 1.06, "highest_NQR_line_MHz": 0.228}, "B": {"Vzz_1e21_V_per_m2": -0.08, "asymmetry": 0.0, "Vzz_axis": "along c", "isotope": "11B", "quadrupole_coupling_size_MHz": 0.078, "highest_NQR_line_MHz": 0.039}, "Sn": {"Vzz_1e21_V_per_m2": -1.22, "asymmetry": 0.0}}}, "ground_state": {"method": "r²SCAN", "program": "dft", "energy_above_hull_meV_per_atom": 533, "magnetic_order": "none"}, "notes_on_the_results": {"notes": ["By Löwdin's projections, B's p orbital along the axis of Vzz holds 1.00 electrons, and the two across it 0.90 each on average. These counts move charge from anions to cations, so they compare only between sites with like neighbours, and to about 0.03 electron. In our tests an imbalance of under 0.2 electron followed the gradient poorly.", "At Ca and Sn, a coarser mesh of k-points may change the gradient by up to a quarter, or by 0.04 × 10²¹ V/m² where it is small."]}, "run_times": {"this_property": ["r²SCAN single point with electric field gradients (3 atoms, 19,600 k-points): 12 s on 16 vCPUs (AMD EPYC).", "r²SCAN single point with electric field gradients (3 atoms, 7,938 k-points): 24 s on 4 vCPUs (AMD EPYC).", "r²SCAN single point (3 atoms, 4,335 k-points): 17 s on 4 vCPUs (AMD EPYC).", "Together these used 5.9 vCPU-minutes."]}}